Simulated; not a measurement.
{"formula": "Mo2S3", "space_group": "P2_1/m", "property": "relaxed structure and ground state", "method": {"name": "optB86b-vdW", "program": "VASP 6.6.1", "in_general": "The crystal is relaxed with density functional theory in VASP, a plane-wave PAW code, using optB86b-vdW, a nonlocal van der Waals functional, with spin. DFT starts from a learned potential's guess (PET-MAD or PET-OMat) where that lies near the starting structure, and from the starting structure too where the guess goes far. A few collinear magnetic orders are tried wherever a moment survives, and the relaxation keeps the starting symmetry unless such an order lowers it. All this is at 0 K, for perfectly ordered crystals, without zero-point energy, spin–orbit coupling or a Hubbard U. VASP gives the energies, forces and stresses, and our own optimiser moves the atoms and the cell, with the stress corrected for the finite cutoff."}, "values": {"volume_Å3_per_atom": 16.36, "density_g_per_cm3": 5.85, "formation_energy_eV_per_atom": -0.8, "band_gap_eV": 0.0, "magnetic_order": "none"}, "structure": {"cell": {"a": 6.107, "b": 3.187, "c": 8.615, "beta": 102.58}, "sites": [["Mo", "2e", 0.1089, 0.25, 0.1271], ["Mo", "2e", 0.3123, 0.25, 0.5102], ["S", "2e", 0.5068, 0.25, 0.301], ["S", "2e", 0.7243, 0.25, 0.0161], ["S", "2e", 0.9744, 0.25, 0.658]], "relaxed_in": "optB86b-vdW", "starting_structure": "a measured one from the Crystallography Open Database", "before_relaxation": {"space_group": "P2_1/m", "cell": {"a": 6.092, "b": 3.208, "c": 8.634, "beta": 102.43}, "sites": [["Mo", "2e", 0.108, 0.25, 0.132], ["Mo", "2e", 0.31, 0.25, 0.509], ["S", "2e", 0.505, 0.25, 0.303], ["S", "2e", 0.729, 0.25, 0.016], ["S", "2e", 0.963, 0.25, 0.661]]}}, "measured": ["Measured at an unlisted temperature: a = 6.092 Å, b = 3.208 Å, c = 8.634 Å and β = 102.43° (Journal of Solid State Chemistry 2, 188, 1970; COD 1527605). The relaxed volume is 0.7% smaller. In the measured cell, the relaxed fractional coordinates put every atom within 0.08 Å of its measured place."], "notes_on_the_results": {"notes": ["Relaxed Mo₂S₃: space group P2_1/m, 10 atoms in the primitive cell, 16.36 Å³ per atom, 5.85 g/cm³", "Neighbours: Mo1 has 6 S at 2.34 to 2.58 Å and 5 Mo (2 at 2.80, 2 at 3.19 and 1 at 3.26 Å) [MoS₆ octahedron, uneven bonds, angles 76 to 107°]. Mo2 has 6 S at 2.36 to 2.65 Å and 5 Mo (2 at 2.83, 2 at 3.19 and 1 at 3.26 Å) [MoS₆ octahedron, uneven bonds, angles 76 to 107°]. S1 has 4 Mo (1 at 2.36, 2 at 2.37 and 1 at 2.56 Å). S2 has 3 Mo (1 at 2.34 and 2 at 2.38 Å). S3 has 5 Mo (2 at 2.57, 2 at 2.58 and 1 at 2.65 Å).", "Formation energy: −0.800 eV per atom, from bcc Mo (space group Im-3m) and orthorhombic S₈ (space group Fddd).", "Magnetism: no moments. No lower state came from starting with parallel spins. The first, coarse run had moments, which died in the relaxation.", "Band gap (optB86b-vdW): none, so it is a metal. The density of states at the Fermi level, averaged over about 0.1 eV, is 0.47 per eV per atom."]}, "run_times": {"this_calculation": ["VASP, optB86b-vdW single point, 4 runs (10 atoms): from 62 s (144 k-points, light settings) to 2.3 min (294 k-points) on 16 vCPUs (AMD EPYC), summing to 6.3 min.", "The learned potential PET-OMat, finite-difference Hessian to precondition DFT's relaxation, 3 runs (10 atoms): 10 to 13 s each on 4 vCPUs (AMD EPYC), summing to 34 s.", "VASP, optB86b-vdW relaxation, 3 runs (10 atoms, 4 steps): from 6.3 min (294 k-points) to 9.0 min (120 k-points, spin-polarised) on 16 vCPUs, summing to 23 min.", "VASP, optB86b-vdW single point with band energies (10 atoms, 294 k-points, bands at 216 k-points): 4.2 min on 16 vCPUs (AMD EPYC).", "Together these used 9.0 vCPU-hours."]}}